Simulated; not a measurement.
{"formula": "EuBrF", "space_group": "P4/nmm", "property": "magnetic ground state among collinear orders", "method": {"name": "r²SCAN", "program": "dft", "known_error": "On compounds whose moments are Eu's in our tests, it told rightly whether a magnet has a net moment or is an antiferromagnet in 40 of 65, gave a net moment to 25 of the 51 antiferromagnets, and gave moments to all 6 that have no magnetic order. Its competing phases and elements may have used any of our builds. Put on one zero, their energies agreed within 0.13 meV per atom in nine of ten, but about one magnetic run in fifty ended in another state."}, "notes": ["The moments are spins alone, and a site's is that within a sphere whose radius is about 0.4 of its atom's shortest bond.", "r²SCAN can make the volume of a compound of divalent Eu 5% too small.", "r²SCAN puts europium's filled 4f states too high, so the real gap may be much wider than r²SCAN's."], "caution": "Some of these results are doubtful; see the notes after them.", "values": {"magnetic_order": "ferromagnetic", "kind_of_order_is_decided_in_this_method": false, "net_moment_μB_per_formula_unit": 7.0, "magnetisation_T": 1.26, "site_moments_μB": {"Eu": 6.78}, "list_of_orders": [{"order": "spins opposed in all of the Eu–Eu pairs at 4.06 Å, none at 5.46 Å, none at 5.92 Å and all at 7.37 Å", "energy_meV_per_magnetic_atom": -0.1}, {"order": "parallel spins", "energy_meV_per_magnetic_atom": 0}, {"order": "spins opposed in all of the Eu–Eu pairs at 4.06 Å, all at 5.46 Å, none at 5.92 Å and none at 7.37 Å", "energy_meV_per_magnetic_atom": 0.6}, {"order": "spins opposed in half of the Eu–Eu pairs at 4.06 Å, half at 5.46 Å, none at 5.92 Å and none at 7.37 Å", "energy_meV_per_magnetic_atom": 0.6}]}, "structure": {"origin_choice": 2, "cell": {"a": 4.186, "c": 7.367}, "sites": [["Eu", "2c", 0.25, 0.25, 0.189], ["Br", "2c", 0.25, 0.25, 0.649], ["F", "2a", 0.75, 0.25, 0]], "relaxed_in": "r²SCAN", "starting_structure": "a calculated one from the Alexandria database"}, "ground_state": {"method": "r²SCAN", "program": "dft", "energy_above_hull_meV_per_atom": 0}, "notes_on_the_results": {"notes": ["By their coarse meshes of k-points, the list's energies can be several meV off.", "The lowest orders that were compared lie within 1 meV per magnetic atom of each other, so in this method the crystal would order only below about 10 K, if at all, unless other pairs of spins couple more strongly.", "The magnetic order is undecided, since the lowest states are too close to rank with confidence. One of them has opposed spins and no net moment, and the values are for another. The pairs that Br bridges at over 140° are Eu–Br–Eu at 7.37 Å (180°).", "No state is clearly lower than this one, of those found from eight collinear starts. The list's distances and energies, per Eu, are from rougher runs with fewer k-points, on the structure relaxed from parallel spins. With the full k-points, and relaxed only where that promised a gain, the best other state lies 0.1 meV per Eu lower. That is so slight that parallel spins are shown by convention. The gap depends on the order: in r²SCAN and on the same k-points, another state, with opposed spins and no net moment, has a gap that is 0.15 eV wider. The list leaves out further states, from +0.7 up."]}}